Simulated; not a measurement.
{"formula": "InTe2O5F", "space_group": "C222_1", "property": "Bader charges", "method": {"name": "r²SCAN, with Bader's analysis of the density", "program": "our DFT code", "known_error": "In our tests on over 100 crystals, our DFT code's and VASP's mean charges of an element differed by 0.01 e in the median, and by about 0.3 e at most, in perchlorates, where our DFT code's match a calculation with all the electrons."}, "notes": ["A Bader charge is not an oxidation state: in a salt it's usually smaller, and in an alloy it also counts how the atoms share the space.", "Our own script averages the atoms' charges, and gives any maximum of the density on a bond between two like atoms of a non-metal or metalloid to those atoms.", "The values leave out spin–orbit coupling.", "The remaining notes are on the crystal's structure and ground state.", "The gap in r²SCAN is typically 20 to 30% too narrow, by our tests."], "structure": {"cell": {"a": 7.054, "b": 11.379, "c": 13.249}, "sites": [["In", "8c", 0.1481, 0.0979, 0.374], ["Te", "8c", 0.0866, 0.2311, 0.6088], ["Te", "8c", 0.177, 0.4477, 0.3538], ["O", "8c", 0.0168, 0.2172, 0.4737], ["O", "8c", 0.0554, 0.0431, 0.8742], ["O", "8c", 0.1384, 0.4016, 0.5854], ["O", "8c", 0.1527, 0.2661, 0.8372], ["O", "8c", 0.1844, 0.4834, 0.2161], ["F", "4a", 0.735, 0, 0], ["F", "4b", 0, 0.1752, 0.25]], "relaxed_in": "r²SCAN", "starting_structure": "a measured one from the Crystallography Open Database"}, "values": {"mean_charges_e": {"In": 2.1, "Te": 2.45, "O": -1.24, "F": -0.79}, "mean_basin_volumes_Å3": {"In": 11.6, "Te": 17.5, "O": 14.3, "F": 14.7}}, "ground_state": {"method": "r²SCAN", "program": "our DFT code", "energy_above_hull_meV_per_atom": 0, "magnetic_order": "none"}, "run_times": {"this_property": ["Our DFT code, r²SCAN single point with Bader charges (36 atoms, 96 k-points): 34 s on 16 vCPUs (AMD EPYC)."]}}